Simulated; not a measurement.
{"material": "monolayer PdSe₂ on TaC(100)", "family": "contacts to monolayer semiconductors", "design": {"channel": "PdSe2", "contact": "TaC", "face": null}, "system": "monolayer PdSe₂ on TaC(100)", "channel": "PdSe₂", "contact": "TaC", "contact_structure": "rock salt", "contact_face": "(100)", "method": "One unstrained sheet on a slab of the contact, relaxed in r²SCAN+rVV10 by our DFT code, with 0.1 eV of Gaussian smearing, from a structure that the learned potential PET-MAD had chosen and relaxed. The free sheet's HSE06 band edges, with spin–orbit shifts from r²SCAN in VASP, are placed by the electrostatic potential at the sheet's innermost atoms. The values are the cells' weighted mean.", "check_against_measurements": {"summary": "Against published spectra of 18 monolayers on clean conductors (such as those of Bruix et al.), hole barriers were 0.20 eV off (root mean square, and 0.64 at worst), and the change from one channel to another 0.13 eV off, while three monolayer transistors' electron barriers (Xing et al. and Liu et al.) were 0.16 to 0.63 eV under the calculated ones. The change from one contact to another is much less sure: in those spectra it was 0.23 eV off, no better than predicting no change (0.20), and in devices, mostly of thicker flakes that were calculated as one sheet, it was 0.34 eV off against 0.42, a gain that rests on one laboratory's series, with only 5 of 14 large calculated changes measured at half their size or more. One more measured contact gave no result, as its relaxation didn't settle. A later comparison, with one spectrum each of MoSSe, WSSe, PtTe₂, phosphorene, arsenene and PbI₂ (such as that of Sakano et al.), was worse: their hole barriers were 0.38 eV off (0.73 for phosphorene), and a change of channel 0.41 eV, against 0.73 for predicting none. Beyond those, only the dichalcogenides of Mo and W, PtSe₂, InSe and GaSe were compared. The other properties, the metallic compounds and most of the other contacts weren't.", "properties": {"electron barrier": {"bar": "missed, with an error of 0.23 eV in a change of contact in spectra, against 0.20 for predicting no change, though it met the bar in devices and, over all the spectra, for a change of channel", "least_change_taken_as_resolved": "0.45 eV"}, "hole barrier": {"bar": "missed, with an error of 0.23 eV in a change of contact in spectra, against 0.20 for predicting no change, though it met the bar in devices and, over all the spectra, for a change of channel", "least_change_taken_as_resolved": "0.45 eV"}}, "failed": {"a barrier's change between two contacts, against spectra": "an error in a change of 0.23 eV, against a bar of 0.40 and 0.20 for predicting no change, though it beat that against devices"}}, "limits": "This is an ideal, clean and static contact to an undoped sheet, unlike a metal that is evaporated straight onto one. The free sheet's edges are moved rigidly, which leaves out the contact's screening of the gap and the mixing of their states. Barriers read from transistors can be far lower. Only pure Fe, Co and Ni have spin, and no charge density wave is looked for, though a contact's free top layer can relax into one. The sheet can shift one thin slab's work function by up to about 0.3 eV.", "caution": "Some of these results are doubtful; see the notes after them.", "definitions": "The electron barrier is the sheet's conduction edge less the Fermi level, and the hole barrier the Fermi level less its valence edge. The spacing is between the two facing planes of atoms. The work of separation parts the two without letting either relax.", "free_sheet": {"structure": "pentagonal", "lattice_A": [5.642, 5.847], "ionisation_energy_eV": 5.971, "electron_affinity_eV": 3.726}, "values": {"electron_barrier_eV": 0.778, "hole_barrier_eV": 1.467, "work_function_of_slab_underside_eV": 3.68, "vacuum_level_change_on_adding_sheet_eV": 1.108, "rigid_work_of_separation_J_per_m2": 1.352, "spacing_between_outer_planes_A": 2.708}, "cells": [{"contact_thickness": "4 planes", "contact_strains": [0.0297, -0.0064], "area_A2": 131.93, "weight": 0.5, "values": {"electron_barrier_eV": 0.799, "hole_barrier_eV": 1.446, "work_function_of_slab_underside_eV": 3.68, "vacuum_level_change_on_adding_sheet_eV": 1.106, "rigid_work_of_separation_J_per_m2": 1.371, "spacing_between_outer_planes_A": 2.73}, "largest_force_eV_per_A": 0.033, "structure_from_learned_potential": {"cell_A": [[11.283, 0.0, 0.0], [0.0, 11.693, 0.0], [0.0, 0.0, 25.361]], "symbols": ["Se", "Se", "Pd", "Pd", "Se", "Se", "Se", "Se", "Pd", "Pd", "Se", "Se", "Se", "Se", "Pd", "Pd", "Se", "Se", "Se", "Se", "Pd", "Pd", "Se", "Se", "Ta", "Ta", "Ta", "Ta", "Ta", "Ta", "Ta", "Ta", "Ta", "Ta", "Ta", "Ta", "Ta", "C", "C", "C", "C", "C", "C", "C", "C", "C", "C", "C", "C", "C", "Ta", "Ta", "Ta", "Ta", "Ta", "Ta", "Ta", "Ta", "Ta", "Ta", "Ta", "Ta", "Ta", "C", "C", "C", "C", "C", "C", "C", "C", "C", "C", "C", "C", "C", "Ta", "Ta", "Ta", "Ta", "Ta", "Ta", "Ta", "Ta", "Ta", "Ta", "Ta", "Ta", "Ta", "C", "C", "C", "C", "C", "C", "C", "C", "C", "C", "C", "C", "C", "Ta", "Ta", "Ta", "Ta", "Ta", "Ta", "Ta", "Ta", "Ta", "Ta", "Ta", "Ta", "Ta", "C", "C", "C", "C", "C", "C", "C", "C", "C", "C", "C", "C", "C"], "positions_A": [[10.15, -0.39, 17.408], [11.571, 2.532, 17.781], [12.349, 0.384, 16.841], [15.134, 3.232, 17.479], [13.036, 3.782, 16.362], [14.74, 1.037, 16.516], [10.078, 5.59, 17.469], [11.648, 8.372, 17.232], [12.303, 6.145, 16.605], [15.254, 9.058, 17.334], [13.278, 9.899, 16.307], [14.702, 6.699, 16.447], [15.697, -0.391, 18.234], [17.322, 2.63, 18.361], [17.862, 0.404, 17.479], [20.668, 3.352, 16.965], [18.249, 3.943, 16.564], [19.886, 1.189, 16.413], [15.532, 5.5, 18.352], [17.395, 8.443, 18.268], [17.739, 6.198, 17.443], [20.687, 9.133, 16.61], [18.381, 9.935, 16.546], [19.712, 6.891, 16.285], [0.844, 7.146, 13.622], [2.58, 9.847, 13.672], [0.025, 0.021, 13.616], [1.727, 2.756, 13.686], [3.518, 5.443, 13.654], [5.218, 8.095, 13.604], [6.895, 10.741, 13.647], [4.322, 0.904, 13.672], [6.094, 3.584, 13.667], [7.836, 6.306, 13.675], [9.569, 9.045, 13.639], [8.692, 1.726, 13.699], [10.403, 4.478, 13.612], [7.369, 8.526, 13.747], [9.111, 11.208, 13.768], [6.496, 1.328, 13.815], [8.273, 4.044, 13.781], [10.016, 6.734, 13.746], [0.404, 9.442, 13.749], [2.147, 0.463, 13.754], [10.854, 2.245, 13.812], [1.304, 4.976, 13.739], [3.033, 7.664, 13.76], [4.755, 10.33, 13.806], [3.921, 3.17, 13.818], [5.662, 5.855, 13.796], [9.981, 6.746, 11.468], [0.434, 9.444, 11.468], [9.113, 11.243, 11.468], [10.849, 2.249, 11.468], [1.302, 4.947, 11.468], [3.038, 7.646, 11.468], [4.774, 10.344, 11.468], [2.17, 0.45, 11.468], [3.906, 3.148, 11.468], [5.642, 5.847, 11.468], [7.377, 8.545, 11.468], [6.51, 1.349, 11.468], [8.245, 4.048, 11.468], [5.208, 8.095, 11.559], [6.944, 10.794, 11.559], [4.34, 0.9, 11.559], [6.076, 3.598, 11.559], [7.811, 6.296, 11.559], [9.547, 8.995, 11.559], [0.0, 0.0, 11.559], [8.679, 1.799, 11.559], [10.415, 4.497, 11.559], [0.868, 7.196, 11.559], [2.604, 9.894, 11.559], [1.736, 2.698, 11.559], [3.472, 5.397, 11.559], [7.811, 6.296, 9.358], [9.547, 8.995, 9.358], [6.944, 10.794, 9.358], [8.679, 1.799, 9.358], [10.415, 4.497, 9.358], [0.868, 7.196, 9.358], [2.604, 9.894, 9.358], [0.0, 11.693, 9.358], [1.736, 2.698, 9.358], [3.472, 5.397, 9.358], [5.208, 8.095, 9.358], [4.34, 0.9, 9.358], [6.076, 3.598, 9.358], [3.038, 7.646, 9.25], [4.774, 10.344, 9.25], [2.17, 0.45, 9.25], [3.906, 3.148, 9.25], [5.642, 5.847, 9.25], [7.377, 8.545, 9.25], [9.113, 11.243, 9.25], [6.51, 1.349, 9.25], [8.245, 4.048, 9.25], [9.981, 6.746, 9.25], [0.434, 9.444, 9.25], [10.849, 2.249, 9.25], [1.302, 4.947, 9.25], [5.642, 5.847, 7.207], [7.377, 8.545, 7.207], [4.774, 10.344, 7.207], [6.51, 1.349, 7.207], [8.245, 4.048, 7.207], [9.981, 6.746, 7.207], [0.434, 9.444, 7.207], [9.113, 11.243, 7.207], [10.849, 2.249, 7.207], [1.302, 4.947, 7.207], [3.038, 7.646, 7.207], [2.17, 0.45, 7.207], [3.906, 3.148, 7.207], [0.868, 7.196, 7.0], [2.604, 9.894, 7.0], [0.0, 0.0, 7.0], [1.736, 2.698, 7.0], [3.472, 5.397, 7.0], [5.208, 8.095, 7.0], [6.944, 10.794, 7.0], [4.34, 0.9, 7.0], [6.076, 3.598, 7.0], [7.811, 6.296, 7.0], [9.547, 8.995, 7.0], [8.679, 1.799, 7.0], [10.415, 4.497, 7.0]]}, "structure_after_dft": {"cell_A": [[11.283, 0.0, 0.0], [0.0, 11.693, 0.0], [0.0, 0.0, 25.361]], "symbols": ["Se", "Se", "Pd", "Pd", "Se", "Se", "Se", "Se", "Pd", "Pd", "Se", "Se", "Se", "Se", "Pd", "Pd", "Se", "Se", "Se", "Se", "Pd", "Pd", "Se", "Se", "Ta", "Ta", "Ta", "Ta", "Ta", "Ta", "Ta", "Ta", "Ta", "Ta", "Ta", "Ta", "Ta", "C", "C", "C", "C", "C", "C", "C", "C", "C", "C", "C", "C", "C", "Ta", "Ta", "Ta", "Ta", "Ta", "Ta", "Ta", "Ta", "Ta", "Ta", "Ta", "Ta", "Ta", "C", "C", "C", "C", "C", "C", "C", "C", "C", "C", "C", "C", "C", "Ta", "Ta", "Ta", "Ta", "Ta", "Ta", "Ta", "Ta", "Ta", "Ta", "Ta", "Ta", "Ta", "C", "C", "C", "C", "C", "C", "C", "C", "C", "C", "C", "C", "C", "Ta", "Ta", "Ta", "Ta", "Ta", "Ta", "Ta", "Ta", "Ta", "Ta", "Ta", "Ta", "Ta", "C", "C", "C", "C", "C", "C", "C", "C", "C", "C", "C", "C", "C"], "positions_A": [[10.086, -0.648, 17.298], [11.48, 2.267, 17.688], [12.295, 0.142, 16.812], [15.108, 2.95, 17.516], [13.033, 3.51, 16.398], [14.724, 0.734, 16.618], [9.981, 5.368, 17.386], [11.525, 8.075, 16.462], [12.223, 5.813, 16.532], [15.241, 8.778, 17.437], [13.408, 9.75, 16.238], [14.659, 6.476, 16.488], [15.756, -0.706, 18.317], [17.317, 2.377, 18.37], [17.803, 0.184, 17.401], [20.6, 3.129, 16.883], [18.183, 3.744, 16.579], [19.841, 0.961, 16.396], [15.429, 5.194, 18.37], [17.016, 7.909, 18.834], [17.621, 5.911, 17.613], [20.522, 8.948, 16.448], [18.172, 9.82, 16.196], [19.535, 6.735, 16.381], [0.82, 7.194, 13.669], [2.612, 9.868, 13.642], [0.026, -0.001, 13.61], [1.738, 2.729, 13.648], [3.49, 5.443, 13.64], [5.222, 8.103, 13.604], [6.914, 10.786, 13.686], [4.323, 0.884, 13.646], [6.088, 3.581, 13.654], [7.82, 6.296, 13.645], [9.54, 9.035, 13.633], [8.701, 1.747, 13.653], [10.407, 4.478, 13.61], [7.38, 8.502, 13.66], [9.127, 11.221, 13.691], [6.507, 1.338, 13.769], [8.257, 4.047, 13.744], [9.986, 6.731, 13.692], [0.415, 9.475, 13.654], [2.163, 0.463, 13.723], [10.853, 2.248, 13.764], [1.297, 4.963, 13.711], [3.032, 7.654, 13.73], [4.76, 10.344, 13.727], [3.915, 3.153, 13.769], [5.647, 5.85, 13.755], [9.981, 6.746, 11.452], [0.434, 9.444, 11.452], [9.113, 11.243, 11.452], [10.849, 2.249, 11.452], [1.302, 4.947, 11.452], [3.038, 7.646, 11.452], [4.774, 10.344, 11.452], [2.17, 0.45, 11.452], [3.906, 3.148, 11.452], [5.642, 5.847, 11.452], [7.377, 8.545, 11.452], [6.51, 1.349, 11.452], [8.245, 4.048, 11.452], [5.208, 8.095, 11.552], [6.944, 10.794, 11.552], [4.34, 0.9, 11.552], [6.076, 3.598, 11.552], [7.811, 6.296, 11.552], [9.547, 8.995, 11.552], [0.0, 0.0, 11.552], [8.679, 1.799, 11.552], [10.415, 4.497, 11.552], [0.868, 7.196, 11.552], [2.604, 9.894, 11.552], [1.736, 2.698, 11.552], [3.472, 5.397, 11.552], [7.811, 6.296, 9.356], [9.547, 8.995, 9.356], [6.944, 10.794, 9.356], [8.679, 1.799, 9.356], [10.415, 4.497, 9.356], [0.868, 7.196, 9.356], [2.604, 9.894, 9.356], [0.0, 11.693, 9.356], [1.736, 2.698, 9.356], [3.472, 5.397, 9.356], [5.208, 8.095, 9.356], [4.34, 0.9, 9.356], [6.076, 3.598, 9.356], [3.038, 7.646, 9.235], [4.774, 10.344, 9.235], [2.17, 0.45, 9.235], [3.906, 3.148, 9.235], [5.642, 5.847, 9.235], [7.377, 8.545, 9.235], [9.113, 11.243, 9.235], [6.51, 1.349, 9.235], [8.245, 4.048, 9.235], [9.981, 6.746, 9.235], [0.434, 9.444, 9.235], [10.849, 2.249, 9.235], [1.302, 4.947, 9.235], [5.642, 5.847, 7.197], [7.377, 8.545, 7.197], [4.774, 10.344, 7.197], [6.51, 1.349, 7.197], [8.245, 4.048, 7.197], [9.981, 6.746, 7.197], [0.434, 9.444, 7.197], [9.113, 11.243, 7.197], [10.849, 2.249, 7.197], [1.302, 4.947, 7.197], [3.038, 7.646, 7.197], [2.17, 0.45, 7.197], [3.906, 3.148, 7.197], [0.868, 7.196, 7.014], [2.604, 9.894, 7.014], [0.0, 0.0, 7.014], [1.736, 2.698, 7.014], [3.472, 5.397, 7.014], [5.208, 8.095, 7.014], [6.944, 10.794, 7.014], [4.34, 0.9, 7.014], [6.076, 3.598, 7.014], [7.811, 6.296, 7.014], [9.547, 8.995, 7.014], [8.679, 1.799, 7.014], [10.415, 4.497, 7.014]]}}, {"contact_thickness": "5 planes", "contact_strains": [0.0297, -0.0064], "area_A2": 131.93, "weight": 0.5, "values": {"electron_barrier_eV": 0.757, "hole_barrier_eV": 1.488, "work_function_of_slab_underside_eV": 3.68, "vacuum_level_change_on_adding_sheet_eV": 1.111, "rigid_work_of_separation_J_per_m2": 1.334, "spacing_between_outer_planes_A": 2.687}, "largest_force_eV_per_A": 0.026, "structure_from_learned_potential": {"cell_A": [[11.283, 0.0, 0.0], [0.0, 11.693, 0.0], [0.0, 0.0, 27.584]], "symbols": ["Se", "Se", "Pd", "Pd", "Se", "Se", "Se", "Se", "Pd", "Pd", "Se", "Se", "Se", "Se", "Pd", "Pd", "Se", "Se", "Se", "Se", "Pd", "Pd", "Se", "Se", "Ta", "Ta", "Ta", "Ta", "Ta", "Ta", "Ta", "Ta", "Ta", "Ta", "Ta", "Ta", "Ta", "C", "C", "C", "C", "C", "C", "C", "C", "C", "C", "C", "C", "C", "Ta", "Ta", "Ta", "Ta", "Ta", "Ta", "Ta", "Ta", "Ta", "Ta", "Ta", "Ta", "Ta", "C", "C", "C", "C", "C", "C", "C", "C", "C", "C", "C", "C", "C", "Ta", "Ta", "Ta", "Ta", "Ta", "Ta", "Ta", "Ta", "Ta", "Ta", "Ta", "Ta", "Ta", "C", "C", "C", "C", "C", "C", "C", "C", "C", "C", "C", "C", "C", "Ta", "Ta", "Ta", "Ta", "Ta", "Ta", "Ta", "Ta", "Ta", "Ta", "Ta", "Ta", "Ta", "C", "C", "C", "C", "C", "C", "C", "C", "C", "C", "C", "C", "C", "Ta", "Ta", "Ta", "Ta", "Ta", "Ta", "Ta", "Ta", "Ta", "Ta", "Ta", "Ta", "Ta", "C", "C", "C", "C", "C", "C", "C", "C", "C", "C", "C", "C", "C"], "positions_A": [[10.15, -0.389, 19.633], [11.57, 2.534, 20.008], [12.348, 0.386, 19.067], [15.134, 3.233, 19.701], [13.034, 3.783, 18.586], [14.737, 1.04, 18.738], [10.077, 5.591, 19.696], [11.648, 8.372, 19.456], [12.301, 6.146, 18.83], [15.253, 9.059, 19.552], [13.276, 9.902, 18.529], [14.7, 6.699, 18.668], [15.696, -0.39, 20.453], [17.321, 2.631, 20.584], [17.862, 0.406, 19.7], [20.667, 3.353, 19.19], [18.249, 3.944, 18.787], [19.886, 1.191, 18.636], [15.531, 5.501, 20.573], [17.393, 8.444, 20.488], [17.738, 6.199, 19.664], [20.688, 9.134, 18.835], [18.382, 9.937, 18.766], [19.712, 6.892, 18.51], [0.843, 7.146, 15.847], [2.579, 9.845, 15.9], [0.024, 0.022, 15.84], [1.726, 2.756, 15.913], [3.519, 5.443, 15.88], [5.218, 8.095, 15.828], [6.894, 10.74, 15.873], [4.321, 0.905, 15.902], [6.094, 3.584, 15.897], [7.836, 6.305, 15.903], [9.569, 9.047, 15.863], [8.692, 1.726, 15.928], [10.404, 4.478, 15.836], [7.368, 8.525, 15.975], [9.111, 11.207, 15.996], [6.496, 1.327, 16.043], [8.274, 4.044, 16.009], [10.016, 6.733, 15.974], [0.403, 9.442, 15.978], [2.146, 0.463, 15.982], [10.854, 2.245, 16.04], [1.304, 4.975, 15.968], [3.033, 7.664, 15.988], [4.754, 10.329, 16.034], [3.921, 3.17, 16.044], [5.663, 5.855, 16.025], [9.981, 6.746, 13.708], [0.434, 9.444, 13.708], [9.113, 11.243, 13.708], [10.849, 2.249, 13.708], [1.302, 4.947, 13.708], [3.038, 7.646, 13.708], [4.774, 10.344, 13.708], [2.17, 0.45, 13.708], [3.906, 3.148, 13.708], [5.642, 5.847, 13.708], [7.377, 8.545, 13.708], [6.51, 1.349, 13.708], [8.245, 4.048, 13.708], [5.208, 8.095, 13.767], [6.944, 10.794, 13.767], [4.34, 0.9, 13.767], [6.076, 3.598, 13.767], [7.811, 6.296, 13.767], [9.547, 8.995, 13.767], [0.0, 0.0, 13.767], [8.679, 1.799, 13.767], [10.415, 4.497, 13.767], [0.868, 7.196, 13.767], [2.604, 9.894, 13.767], [1.736, 2.698, 13.767], [3.472, 5.397, 13.767], [7.811, 6.296, 11.515], [9.547, 8.995, 11.515], [6.944, 10.794, 11.515], [8.679, 1.799, 11.515], [10.415, 4.497, 11.515], [0.868, 7.196, 11.515], [2.604, 9.894, 11.515], [0.0, 11.693, 11.515], [1.736, 2.698, 11.515], [3.472, 5.397, 11.515], [5.208, 8.095, 11.515], [4.34, 0.9, 11.515], [6.076, 3.598, 11.515], [3.038, 7.646, 11.518], [4.774, 10.344, 11.518], [2.17, 0.45, 11.518], [3.906, 3.148, 11.518], [5.642, 5.847, 11.518], [7.377, 8.545, 11.518], [9.113, 11.243, 11.518], [6.51, 1.349, 11.518], [8.245, 4.048, 11.518], [9.981, 6.746, 11.518], [0.434, 9.444, 11.518], [10.849, 2.249, 11.518], [1.302, 4.947, 11.518], [5.642, 5.847, 9.348], [7.377, 8.545, 9.348], [4.774, 10.344, 9.348], [6.51, 1.349, 9.348], [8.245, 4.048, 9.348], [9.981, 6.746, 9.348], [0.434, 9.444, 9.348], [9.113, 11.243, 9.348], [10.849, 2.249, 9.348], [1.302, 4.947, 9.348], [3.038, 7.646, 9.348], [2.17, 0.45, 9.348], [3.906, 3.148, 9.348], [0.868, 7.196, 9.266], [2.604, 9.894, 9.266], [0.0, 0.0, 9.266], [1.736, 2.698, 9.266], [3.472, 5.397, 9.266], [5.208, 8.095, 9.266], [6.944, 10.794, 9.266], [4.34, 0.9, 9.266], [6.076, 3.598, 9.266], [7.811, 6.296, 9.266], [9.547, 8.995, 9.266], [8.679, 1.799, 9.266], [10.415, 4.497, 9.266], [3.472, 5.397, 7.212], [5.208, 8.095, 7.212], [2.604, 9.894, 7.212], [4.34, 0.9, 7.212], [6.076, 3.598, 7.212], [7.811, 6.296, 7.212], [9.547, 8.995, 7.212], [6.944, 10.794, 7.212], [8.679, 1.799, 7.212], [10.415, 4.497, 7.212], [0.868, 7.196, 7.212], [0.0, 0.0, 7.212], [1.736, 2.698, 7.212], [9.981, 6.746, 7.0], [0.434, 9.444, 7.0], [9.113, 11.243, 7.0], [10.849, 2.249, 7.0], [1.302, 4.947, 7.0], [3.038, 7.646, 7.0], [4.774, 10.344, 7.0], [2.17, 0.45, 7.0], [3.906, 3.148, 7.0], [5.642, 5.847, 7.0], [7.377, 8.545, 7.0], [6.51, 1.349, 7.0], [8.245, 4.048, 7.0]]}, "structure_after_dft": {"cell_A": [[11.283, 0.0, 0.0], [0.0, 11.693, 0.0], [0.0, 0.0, 27.584]], "symbols": ["Se", "Se", "Pd", "Pd", "Se", "Se", "Se", "Se", "Pd", "Pd", "Se", "Se", "Se", "Se", "Pd", "Pd", "Se", "Se", "Se", "Se", "Pd", "Pd", "Se", "Se", "Ta", "Ta", "Ta", "Ta", "Ta", "Ta", "Ta", "Ta", "Ta", "Ta", "Ta", "Ta", "Ta", "C", "C", "C", "C", "C", "C", "C", "C", "C", "C", "C", "C", "C", "Ta", "Ta", "Ta", "Ta", "Ta", "Ta", "Ta", "Ta", "Ta", "Ta", "Ta", "Ta", "Ta", "C", "C", "C", "C", "C", "C", "C", "C", "C", "C", "C", "C", "C", "Ta", "Ta", "Ta", "Ta", "Ta", "Ta", "Ta", "Ta", "Ta", "Ta", "Ta", "Ta", "Ta", "C", "C", "C", "C", "C", "C", "C", "C", "C", "C", "C", "C", "C", "Ta", "Ta", "Ta", "Ta", "Ta", "Ta", "Ta", "Ta", "Ta", "Ta", "Ta", "Ta", "Ta", "C", "C", "C", "C", "C", "C", "C", "C", "C", "C", "C", "C", "C", "Ta", "Ta", "Ta", "Ta", "Ta", "Ta", "Ta", "Ta", "Ta", "Ta", "Ta", "Ta", "Ta", "C", "C", "C", "C", "C", "C", "C", "C", "C", "C", "C", "C", "C"], "positions_A": [[10.083, -0.462, 19.556], [11.492, 2.426, 19.925], [12.301, 0.277, 19.022], [15.088, 3.1, 19.693], [13.008, 3.687, 18.586], [14.732, 0.876, 18.776], [9.984, 5.513, 19.627], [11.548, 8.281, 19.268], [12.237, 6.048, 18.787], [15.213, 8.901, 19.622], [13.292, 9.817, 18.516], [14.657, 6.578, 18.672], [15.739, -0.576, 20.478], [17.291, 2.511, 20.557], [17.82, 0.315, 19.624], [20.612, 3.276, 19.1], [18.177, 3.877, 18.761], [19.836, 1.115, 18.606], [15.416, 5.319, 20.595], [16.97, 8.017, 21.036], [17.607, 6.043, 19.801], [20.568, 9.102, 18.766], [18.246, 9.928, 18.474], [19.545, 6.882, 18.609], [0.842, 7.157, 15.875], [2.592, 9.844, 15.891], [0.027, 0.026, 15.865], [1.728, 2.766, 15.908], [3.507, 5.445, 15.892], [5.209, 8.099, 15.849], [6.914, 10.773, 15.932], [4.316, 0.89, 15.914], [6.092, 3.591, 15.915], [7.825, 6.319, 15.904], [9.562, 9.031, 15.885], [8.699, 1.736, 15.905], [10.393, 4.474, 15.859], [7.383, 8.51, 15.929], [9.127, 11.22, 15.957], [6.505, 1.334, 16.021], [8.261, 4.054, 15.991], [9.999, 6.74, 15.972], [0.405, 9.446, 15.942], [2.153, 0.448, 15.968], [10.855, 2.248, 16.026], [1.298, 4.969, 15.953], [3.029, 7.657, 15.995], [4.758, 10.334, 16.009], [3.919, 3.155, 16.017], [5.65, 5.858, 16.015], [9.981, 6.746, 13.752], [0.434, 9.444, 13.752], [9.113, 11.243, 13.752], [10.849, 2.249, 13.752], [1.302, 4.947, 13.752], [3.038, 7.646, 13.752], [4.774, 10.344, 13.752], [2.17, 0.45, 13.752], [3.906, 3.148, 13.752], [5.642, 5.847, 13.752], [7.377, 8.545, 13.752], [6.51, 1.349, 13.752], [8.245, 4.048, 13.752], [5.208, 8.095, 13.749], [6.944, 10.794, 13.749], [4.34, 0.9, 13.749], [6.076, 3.598, 13.749], [7.811, 6.296, 13.749], [9.547, 8.995, 13.749], [0.0, 0.0, 13.749], [8.679, 1.799, 13.749], [10.415, 4.497, 13.749], [0.868, 7.196, 13.749], [2.604, 9.894, 13.749], [1.736, 2.698, 13.749], [3.472, 5.397, 13.749], [7.811, 6.296, 11.519], [9.547, 8.995, 11.519], [6.944, 10.794, 11.519], [8.679, 1.799, 11.519], [10.415, 4.497, 11.519], [0.868, 7.196, 11.519], [2.604, 9.894, 11.519], [0.0, 11.693, 11.519], [1.736, 2.698, 11.519], [3.472, 5.397, 11.519], [5.208, 8.095, 11.519], [4.34, 0.9, 11.519], [6.076, 3.598, 11.519], [3.038, 7.646, 11.526], [4.774, 10.344, 11.526], [2.17, 0.45, 11.526], [3.906, 3.148, 11.526], [5.642, 5.847, 11.526], [7.377, 8.545, 11.526], [9.113, 11.243, 11.526], [6.51, 1.349, 11.526], [8.245, 4.048, 11.526], [9.981, 6.746, 11.526], [0.434, 9.444, 11.526], [10.849, 2.249, 11.526], [1.302, 4.947, 11.526], [5.642, 5.847, 9.313], [7.377, 8.545, 9.313], [4.774, 10.344, 9.313], [6.51, 1.349, 9.313], [8.245, 4.048, 9.313], [9.981, 6.746, 9.313], [0.434, 9.444, 9.313], [9.113, 11.243, 9.313], [10.849, 2.249, 9.313], [1.302, 4.947, 9.313], [3.038, 7.646, 9.313], [2.17, 0.45, 9.313], [3.906, 3.148, 9.313], [0.868, 7.196, 9.295], [2.604, 9.894, 9.295], [0.0, 0.0, 9.295], [1.736, 2.698, 9.295], [3.472, 5.397, 9.295], [5.208, 8.095, 9.295], [6.944, 10.794, 9.295], [4.34, 0.9, 9.295], [6.076, 3.598, 9.295], [7.811, 6.296, 9.295], [9.547, 8.995, 9.295], [8.679, 1.799, 9.295], [10.415, 4.497, 9.295], [3.472, 5.397, 7.21], [5.208, 8.095, 7.21], [2.604, 9.894, 7.21], [4.34, 0.9, 7.21], [6.076, 3.598, 7.21], [7.811, 6.296, 7.21], [9.547, 8.995, 7.21], [6.944, 10.794, 7.21], [8.679, 1.799, 7.21], [10.415, 4.497, 7.21], [0.868, 7.196, 7.21], [0.0, 0.0, 7.21], [1.736, 2.698, 7.21], [9.981, 6.746, 7.021], [0.434, 9.444, 7.021], [9.113, 11.243, 7.021], [10.849, 2.249, 7.021], [1.302, 4.947, 7.021], [3.038, 7.646, 7.021], [4.774, 10.344, 7.021], [2.17, 0.45, 7.021], [3.906, 3.148, 7.021], [5.642, 5.847, 7.021], [7.377, 8.545, 7.021], [6.51, 1.349, 7.021], [8.245, 4.048, 7.021]]}}], "notes_on_the_results": {"notes": ["a bond in the sheet has changed by over 10%, so the barriers only say where the free sheet's edges would lie"]}, "run_times": ["starting structure from the learned potential PET-MAD, 2 runs (128 to 154 atoms): 80 to 114 s each on 16 vCPUs (AMD EPYC).", "r²SCAN+rVV10 relaxation in our DFT code, 2 runs (128 to 154 atoms): 1,077 to 1,136 s each on 60 vCPUs (AMD EPYC).", "r²SCAN+rVV10 single point in our DFT code, 2 runs (128 to 154 atoms): 187 to 390 s each on 60 vCPUs (AMD EPYC).", "r²SCAN+rVV10 single points on the whole and its two parts in our DFT code, 2 runs (128 to 154 atoms): 152 to 255 s each on 60 vCPUs (AMD EPYC)."]}